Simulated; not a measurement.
{"material": "amorphous Al₃₇Y₃₀Si₂₅La₈ oxide", "family": "silicate glasses and oxynitrides", "design": {"base": "Al", "second": "Y", "second_percent": 30, "third": "La", "third_percent": 8, "fourth": "Si", "fourth_percent": 25, "nitrogen": 0}, "nominal_atomic_percent": {"Al": 14.1, "La": 3.05, "O": 61.9, "Si": 9.52, "Y": 11.43}, "method": "One cell of this glass, which learned potentials quenched from the melt and DFT then relaxed. One cell's values scatter about the glass's. Springs kept the hot anions from pairing. So fast a quench leaves more disorder than a real glass has, and the composition may really crystallise or unmix. VASP then calculated the cells in r²SCAN+rVV10 at one k-point, without spin. A cell counts as relaxed if no force is over 0.15 eV/Å. A learned potential proposes how the ions follow a strain or a field, and directions in which it slides are pinned. That can leave one cell's modulus a fifth too high. The moduli are Voigt's averages, an upper bound. Neighbours are counted within 1.32 times the cation's usual distance to its three nearest anions, and their means are over the cations. The mean bond length averages each kind of bond's median. The formation energy is from the elements' crystals and molecules, whose runs had their own cutoff and k-meshes, with no correction. The electrons' responses are plain r²SCAN's. The spectrum is of independent electrons on a finer mesh, with the empty bands raised by HSE06's shift. Tauc's line is fitted where α is 30,000 to 200,000 per cm, and no gap is given where it ends well below the cells' lowest transitions. The index is at 633 nm, from ε∞ in a finite field, with that spectrum's dispersion.", "check_against_measurements": {"summary": "Against measurements on dense films and bulk glasses of oxides and oxynitrides, this method's mean error, and its root-mean-square error in a change, were: density 1% low and 5% (45 cases); Young's modulus 18% low and 21% (29 cases); index 1% high and 3% (34 cases); dielectric constant κ 3% low and 37% (76 cases); Tauc gap 13% low and 23% (31 cases, and 1 with no value). Over amorphous materials of all sorts, they were 1% high and 2% for 50 bond lengths, and 1% high and 13% for 53 coordination numbers. No formation energy or thermal conductivity was compared.", "properties": {"density": {"bar": "met", "least_change_taken_as_resolved": "12%"}, "Young's modulus": {"bar": "missed, with an error in a change of 21% (23% among films), against a bar of 11% and 64% for predicting no change", "least_change_taken_as_resolved": "26%"}, "refractive index": {"bar": "missed, with an error in a change of 4.1% among films, against a bar of 3.5% and 19% for predicting no change", "least_change_taken_as_resolved": "7%"}, "dielectric constant κ": {"bar": "missed, with an error in a change of 37% (45% among films), against a bar of 15% and 90% for predicting no change", "least_change_taken_as_resolved": "57%"}, "Tauc gap": {"bar": "missed, with an error in a change of 23%, against a bar of 9% and 39% for predicting no change", "least_change_taken_as_resolved": "26%"}, "mean bond length": {"bar": "missed, with an error in a change of 2.7% among films, against a bar of 2% and 22% for predicting no change", "least_change_taken_as_resolved": "4%"}, "mean coordination number": {"bar": "missed, with an error in a change of 13% (15% among films), against a bar of 10% and 69% for predicting no change", "least_change_taken_as_resolved": "17%"}}}, "atoms_in_the_cell": {"Al": 14, "La": 3, "O": 62, "Si": 10, "Y": 11}, "density_g_per_cm3": 3.857, "youngs_modulus_gpa": 80.295, "mean_coordination": 5.263, "mean_bond_length_angstrom": 2.055, "formation_energy_ev_per_atom": -3.385, "bulk_modulus_gpa": 76.133, "shear_modulus_gpa": 30.318, "failures": [], "structure_from_the_learned_potential": {"cubic_cell_side_angstrom": 10.985, "positions_angstrom": {"Al": [[7.455, 0.032, 9.505], [2.683, 9.846, 9.9], [1.536, 8.166, 0.853], [3.547, 2.339, 6.074], [8.918, 4.106, 5.448], [0.716, 8.861, 5.951], [2.625, 10.461, 2.422], [9.88, 0.038, 0.38], [6.163, 4.279, 6.691], [10.162, 3.152, 0.029], [2.492, 5.599, 2.367], [7.228, 2.727, 0.12], [4.915, 1.335, 3.443], [6.407, 4.436, 3.864]], "La": [[4.294, 7.407, 8.269], [5.667, 7.639, 4.089], [7.922, 5.63, 9.418]], "O": [[5.774, 5.368, 2.5], [1.79, 8.197, 10.013], [10.676, 1.477, 10.599], [10.849, 7.24, 0.466], [9.105, 10.528, 9.843], [9.182, 6.86, 6.805], [3.38, 6.753, 3.402], [8.741, 2.903, 1.083], [6.029, 8.724, 1.274], [1.931, 7.753, 5.311], [3.527, 9.444, 8.361], [2.858, 9.614, 0.824], [10.324, 8.294, 4.951], [10.34, 3.366, 6.166], [10.245, 3.982, 9.483], [9.293, 7.691, 2.507], [7.747, 7.359, 4.687], [6.102, 7.085, 9.977], [9.816, 5.59, 4.748], [0.743, 5.785, 7.363], [1.393, 8.436, 2.708], [8.054, 3.887, 3.887], [10.766, 1.288, 7.862], [4.758, 8.132, 6.128], [0.041, 9.724, 0.715], [3.731, 0.888, 2.187], [6.428, 9.643, 9.88], [6.904, 1.037, 10.835], [1.189, 0.344, 2.922], [7.967, 1.91, 5.749], [9.053, 0.059, 1.855], [10.116, 6.696, 9.154], [3.352, 1.198, 7.465], [10.504, 2.65, 3.455], [5.327, 3.095, 3.305], [1.857, 2.162, 9.388], [9.691, 0.079, 4.506], [3.382, 4.123, 1.914], [5.61, 2.583, 6.556], [5.991, 10.888, 6.184], [1.219, 4.911, 3.374], [1.143, 10.627, 9.383], [1.992, 2.64, 5.042], [7.918, 4.386, 6.917], [1.444, 10.409, 5.878], [7.64, 3.449, 9.582], [0.443, 3.913, 0.968], [8.333, 8.016, 10.935], [5.357, 5.032, 8.056], [6.341, 0.608, 2.807], [3.243, 3.952, 6.887], [4.052, 1.129, 4.903], [3.474, 9.409, 3.745], [4.253, 2.961, 9.201], [2.177, 6.456, 0.926], [8.85, 5.627, 0.816], [5.826, 5.199, 5.266], [7.395, 1.049, 8.076], [2.991, 5.383, 9.13], [0.177, 8.375, 7.535], [5.733, 3.409, 0.687], [3.772, 0.43, 10.072]], "Si": [[6.701, 1.259, 6.569], [2.514, 8.057, 3.845], [10.584, 6.841, 7.621], [6.676, 8.333, 10.842], [3.377, 1.611, 9.049], [9.226, 7.108, 5.159], [9.305, 7.17, 1.024], [4.994, 4.041, 1.925], [0.615, 1.14, 9.217], [3.896, 4.306, 8.368]], "Y": [[10.633, 8.854, 9.688], [8.432, 1.431, 3.382], [10.368, 9.654, 3.001], [1.163, 4.618, 5.593], [1.587, 2.532, 2.709], [9.952, 4.609, 2.599], [5.358, 10.845, 0.87], [9.065, 2.687, 7.983], [3.848, 10.218, 6.221], [0.994, 5.545, 10.183], [0.206, 1.202, 5.478]]}}, "structure_relaxed_by_dft": {"cubic_cell_side_angstrom": 10.944, "positions_angstrom": {"Al": [[7.404, 0.009, 9.444], [2.69, 9.83, 9.878], [1.538, 8.139, 0.84], [3.544, 2.356, 6.055], [8.879, 3.991, 5.42], [0.689, 8.821, 5.924], [2.591, 10.437, 2.433], [9.82, 0.035, 0.366], [6.146, 4.286, 6.644], [10.08, 3.167, 0.048], [2.486, 5.588, 2.346], [7.187, 2.685, 0.124], [4.878, 1.352, 3.434], [6.378, 4.455, 3.828]], "La": [[4.287, 7.405, 8.267], [5.628, 7.639, 4.055], [7.882, 5.594, 9.35]], "O": [[5.747, 5.368, 2.446], [1.811, 8.192, 9.965], [10.595, 1.488, 10.542], [10.834, 7.228, 0.435], [9.061, 10.479, 9.781], [9.123, 6.823, 6.799], [3.372, 6.731, 3.385], [8.682, 2.838, 1.114], [5.982, 8.684, 1.318], [1.872, 7.684, 5.279], [3.549, 9.444, 8.346], [2.862, 9.588, 0.839], [10.24, 8.265, 4.947], [10.327, 3.332, 6.166], [10.228, 3.968, 9.445], [9.347, 7.48, 2.531], [7.703, 7.25, 4.641], [6.074, 7.013, 10.005], [9.81, 5.528, 4.781], [0.743, 5.74, 7.395], [1.378, 8.408, 2.692], [8.019, 3.909, 3.843], [10.761, 1.279, 7.815], [4.703, 8.112, 6.092], [0.048, 9.703, 0.721], [3.684, 0.914, 2.182], [6.396, 9.569, 9.861], [6.853, 1.01, 10.77], [1.151, 0.353, 2.938], [7.972, 1.97, 5.696], [8.969, 0.009, 1.828], [10.048, 6.682, 9.139], [3.347, 1.216, 7.45], [10.458, 2.675, 3.482], [5.294, 3.105, 3.289], [1.861, 2.202, 9.369], [9.634, 0.081, 4.471], [3.35, 4.105, 1.888], [5.594, 2.587, 6.496], [6.006, 10.861, 6.071], [1.217, 4.921, 3.36], [1.162, 10.618, 9.369], [2.005, 2.668, 5.025], [7.895, 4.365, 6.889], [1.442, 10.353, 5.83], [7.652, 3.403, 9.566], [0.434, 3.886, 0.983], [8.3, 7.982, 0.009], [5.379, 5.035, 8.037], [6.296, 0.616, 2.783], [3.255, 3.955, 6.888], [4.015, 1.132, 4.885], [3.448, 9.379, 3.741], [4.285, 2.963, 9.188], [2.185, 6.439, 0.902], [8.868, 5.542, 0.738], [5.764, 5.197, 5.228], [7.369, 1.031, 8.011], [3.019, 5.384, 9.132], [0.175, 8.329, 7.509], [5.694, 3.359, 0.68], [3.766, 0.452, 10.063]], "Si": [[6.7, 1.274, 6.499], [2.49, 8.022, 3.834], [10.529, 6.8, 7.609], [6.646, 8.275, 10.851], [3.38, 1.631, 9.03], [9.182, 7.037, 5.143], [9.303, 7.089, 0.998], [4.961, 4.029, 1.899], [0.621, 1.166, 9.191], [3.919, 4.309, 8.36]], "Y": [[10.613, 8.837, 9.641], [8.405, 1.449, 3.315], [10.295, 9.597, 2.987], [1.149, 4.619, 5.584], [1.572, 2.549, 2.687], [9.933, 4.662, 2.62], [5.312, 10.803, 0.878], [9.067, 2.663, 7.968], [3.832, 10.201, 6.2], [0.996, 5.507, 10.121], [0.218, 1.204, 5.417]]}}, "run_times": ["melt and quench on the learned potential PET-MAD-S 1.6 (with VASP's single points, to correct its pressure), 6 runs (97 to 100 atoms): 2,861 to 6,155 s each on 4 vCPUs (AMD EPYC, Intel Xeon).", "r²SCAN+rVV10 relaxation in VASP, 6 runs (97 to 100 atoms): 342 to 721 s each on 16 vCPUs (AMD EPYC, Intel Xeon).", "r²SCAN response to a field in VASP, 4 runs (97 to 100 atoms): 1,101 to 2,806 s each on 16 vCPUs (AMD EPYC, Intel Xeon).", "r²SCAN+rVV10 force constants in VASP, 4 runs (97 to 100 atoms): 496 to 695 s each on 16 vCPUs (AMD EPYC, Intel Xeon).", "r²SCAN+rVV10 elastic constants in VASP, 6 runs (97 to 100 atoms): 894 to 1,415 s each on 16 vCPUs (AMD EPYC, Intel Xeon).", "HSE06 levels in VASP, 4 runs (97 to 100 atoms): 141 to 307 s each on 16 vCPUs (AMD EPYC).", "r²SCAN optical spectrum in VASP, 4 runs (97 to 100 atoms): 783 to 1,057 s each on 16 vCPUs (AMD EPYC)."]}